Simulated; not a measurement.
{"series": "A free film of polar orthorhombic (Pca2₁) HfO2 with (011) faces, 8 layers of cations thick, at its crystal's own lattice, with n × (H2O taken up) on each face of the cell, with 1 × (H⁺ taken off on the polarisation's positive face and H⁺ added on its negative one) in the cell", "what_changes": "the number n", "about": "These values are gathered from the members' own records, and the series may have further members that aren't given here. A pair of members is compared in the methods that have both. The methods disagree on it if two put it in opposite orders, each by more than any stated margin, and it's otherwise too close to tell if one is within that margin. Signs are counted likewise. A percentage is null where the mean size is within the margin. Agreement between methods doesn't show that they're right.", "quantities": [{"quantity": "the mean surface energy of its two faces, against free H2O at 0 K, in J/m²", "methods_and_checks": ["Single points, in VASP unless another code is named, on r²SCAN+rVV10 structures that the learned potential PET-MAD searched, at 0 K with static nuclei. One-shot HSE06 is HSE06's energy and levels on r²SCAN+rVV10's orbitals, without self-consistency. It hasn't been checked against measurements. A search with twice the effort, from another seed, found a lower form, by over 0.02 J/m², in 3 of 34 films with an ending or moved ions that keep their phase. The largest gain was 0.09 J/m², or 8% of their mean surface energy. The records give the forms so found, but a film with no such start may have missed as much."], "members": [{"member": "n = 1", "note": "The bare film that its change counts from is only metastable, 0.36 J/m² over one that has left the phase, in r²SCAN+rVV10.", "r²SCAN+rVV10": 1.093, "r²SCAN": 0.891, "PBEsol": 0.8, "LDA": 0.874, "one-shot HSE06": 0.816}, {"member": "n = 2", "note": "The bare film that its change counts from is only metastable, 0.36 J/m² over one that has left the phase, in r²SCAN+rVV10.", "r²SCAN+rVV10": 0.427, "r²SCAN": 0.282, "PBEsol": 0.229, "LDA": 0.163, "one-shot HSE06": 0.274}, {"member": "n = 3", "note": "The bare film that its change counts from is only metastable, 0.36 J/m² over one that has left the phase, in r²SCAN+rVV10. Some of its molecules are on no cation, and its levels depend on how those are turned, so they aren't compared.", "r²SCAN+rVV10": -0.093, "r²SCAN": -0.161, "PBEsol": -0.246, "LDA": -0.512, "one-shot HSE06": -0.075}, {"member": "n = 4", "note": "The bare film that its change counts from is only metastable, 0.36 J/m² over one that has left the phase, in r²SCAN+rVV10. Some of its molecules are on no cation, and its levels depend on how those are turned, so they aren't compared.", "r²SCAN+rVV10": -0.451, "r²SCAN": -0.467, "PBEsol": -0.592, "LDA": -1.011, "one-shot HSE06": -0.325}], "agreement": {"margin": 0.02, "all methods": {"on_each_member's_sign": {"agree": 4, "disagree": 0}, "on_each_pair's_order": {"agree": 6, "disagree": 0}}, "r²SCAN against r²SCAN+rVV10": {"on_each_member's_sign": {"agree": 4, "disagree": 0}, "on_each_pair's_order": {"agree": 6, "disagree": 0}, "mean_difference": -0.108, "mean_absolute_difference_as_percent_of_the_mean_size": 20.9, "mean_absolute_difference_in_changes_between_members_as_percent_of_their_mean_size": 12.3}, "PBEsol against r²SCAN+rVV10": {"on_each_member's_sign": {"agree": 4, "disagree": 0}, "on_each_pair's_order": {"agree": 6, "disagree": 0}, "mean_difference": -0.196, "mean_absolute_difference_as_percent_of_the_mean_size": 38.0, "mean_absolute_difference_in_changes_between_members_as_percent_of_their_mean_size": 9.7}, "LDA against r²SCAN+rVV10": {"on_each_member's_sign": {"agree": 4, "disagree": 0}, "on_each_pair's_order": {"agree": 6, "disagree": 0}, "mean_difference": -0.365, "mean_absolute_difference_as_percent_of_the_mean_size": 70.8, "mean_absolute_difference_in_changes_between_members_as_percent_of_their_mean_size": 22.9}, "one-shot HSE06 against r²SCAN+rVV10": {"on_each_member's_sign": {"agree": 4, "disagree": 0}, "on_each_pair's_order": {"agree": 6, "disagree": 0}, "mean_difference": -0.0715, "mean_absolute_difference_as_percent_of_the_mean_size": 27.8, "mean_absolute_difference_in_changes_between_members_as_percent_of_their_mean_size": 26.8}}}, {"quantity": "the film's energy over the compound's usual crystal, against free H2O at 0 K, in meV per cation", "methods_and_checks": ["Single points, in VASP unless another code is named, on r²SCAN+rVV10 structures that the learned potential PET-MAD searched, at 0 K with static nuclei. One-shot HSE06 is HSE06's energy and levels on r²SCAN+rVV10's orbitals, without self-consistency. It hasn't been checked against measurements. A search with twice the effort, from another seed, found a lower form, by over 0.02 J/m², in 3 of 34 films with an ending or moved ions that keep their phase. The largest gain was 0.09 J/m², or 8% of their mean surface energy. The records give the forms so found, but a film with no such start may have missed as much."], "members": [{"member": "n = 1", "note": "The bare film that its change counts from is only metastable, 0.36 J/m² over one that has left the phase, in r²SCAN+rVV10.", "r²SCAN+rVV10": 361.4, "r²SCAN": 319.9, "PBEsol": 291.7, "LDA": 301.9, "one-shot HSE06": 308.4}, {"member": "n = 2", "note": "The bare film that its change counts from is only metastable, 0.36 J/m² over one that has left the phase, in r²SCAN+rVV10.", "r²SCAN+rVV10": 168.5, "r²SCAN": 143.4, "PBEsol": 126.4, "LDA": 95.8, "one-shot HSE06": 151.4}, {"member": "n = 3", "note": "The bare film that its change counts from is only metastable, 0.36 J/m² over one that has left the phase, in r²SCAN+rVV10. Some of its molecules are on no cation, and its levels depend on how those are turned, so they aren't compared.", "r²SCAN+rVV10": 17.7, "r²SCAN": 15.0, "PBEsol": -11.4, "LDA": -99.7, "one-shot HSE06": 50.2}, {"member": "n = 4", "note": "The bare film that its change counts from is only metastable, 0.36 J/m² over one that has left the phase, in r²SCAN+rVV10. Some of its molecules are on no cation, and its levels depend on how those are turned, so they aren't compared.", "r²SCAN+rVV10": -85.9, "r²SCAN": -73.7, "PBEsol": -111.5, "LDA": -244.5, "one-shot HSE06": -22.2}], "agreement": {"margin": 3.0, "all methods": {"on_each_member's_sign": {"agree": 3, "disagree": 1}, "on_each_pair's_order": {"agree": 6, "disagree": 0}}, "r²SCAN against r²SCAN+rVV10": {"on_each_member's_sign": {"agree": 4, "disagree": 0}, "on_each_pair's_order": {"agree": 6, "disagree": 0}, "mean_difference": -14.3, "mean_absolute_difference_as_percent_of_the_mean_size": 12.9, "mean_absolute_difference_in_changes_between_members_as_percent_of_their_mean_size": 12.3}, "PBEsol against r²SCAN+rVV10": {"on_each_member's_sign": {"agree": 3, "disagree": 1}, "on_each_pair's_order": {"agree": 6, "disagree": 0}, "mean_difference": -41.6, "mean_absolute_difference_as_percent_of_the_mean_size": 26.3, "mean_absolute_difference_in_changes_between_members_as_percent_of_their_mean_size": 9.7}, "LDA against r²SCAN+rVV10": {"on_each_member's_sign": {"agree": 3, "disagree": 1}, "on_each_pair's_order": {"agree": 6, "disagree": 0}, "mean_difference": -102.0, "mean_absolute_difference_as_percent_of_the_mean_size": 64.4, "mean_absolute_difference_in_changes_between_members_as_percent_of_their_mean_size": 22.9}, "one-shot HSE06 against r²SCAN+rVV10": {"on_each_member's_sign": {"agree": 4, "disagree": 0}, "on_each_pair's_order": {"agree": 6, "disagree": 0}, "mean_difference": 6.53, "mean_absolute_difference_as_percent_of_the_mean_size": 26.3, "mean_absolute_difference_in_changes_between_members_as_percent_of_their_mean_size": 26.8}}}, {"quantity": "the film's gap, in eV", "methods_and_checks": ["Single points, in VASP unless another code is named, on r²SCAN+rVV10 structures that the learned potential PET-MAD searched, at 0 K with static nuclei. One-shot HSE06 is HSE06's energy and levels on r²SCAN+rVV10's orbitals, without self-consistency. The crystals' ionisation energies in HSE06, one-shot or self-consistent, against 9 from photoemission on oxides and GaN: 7% off on average (our mark is 10%), and 3 are too large in size; the changes between them are 71% off (mark 50%), and 24 of 27 go the right way. This missed our marks. A search with twice the effort, from another seed, found a lower form, by over 0.02 J/m², in 3 of 34 films with an ending or moved ions that keep their phase. The largest gain was 0.09 J/m², or 8% of their mean surface energy. The records give the forms so found, but a film with no such start may have missed as much. With hydrogen on the faces, the levels depend on which of several nearly tied arrangements is lowest. In 33 of our first 94 watered films with several forms, those within 0.1 eV of each other differed by over 0.5 eV in the vacuum's step, and by up to 1.9 eV, or 30% of an ionisation energy. One-shot gaps are wider than self-consistent ones by 10% in TiO2, 32% in CeO2, and within 5% of them in our other compounds that had both."], "members": [{"member": "n = 1", "note": "The bare film that its change counts from is only metastable, 0.36 J/m² over one that has left the phase, in r²SCAN+rVV10.", "r²SCAN+rVV10": 4.33, "one-shot HSE06": 5.56}, {"member": "n = 2", "note": "The bare film that its change counts from is only metastable, 0.36 J/m² over one that has left the phase, in r²SCAN+rVV10.", "r²SCAN+rVV10": 4.7, "one-shot HSE06": 5.83}, {"member": "n = 3", "note": "The bare film that its change counts from is only metastable, 0.36 J/m² over one that has left the phase, in r²SCAN+rVV10. Some of its molecules are on no cation, and its levels depend on how those are turned, so they aren't compared."}, {"member": "n = 4", "note": "The bare film that its change counts from is only metastable, 0.36 J/m² over one that has left the phase, in r²SCAN+rVV10. Some of its molecules are on no cation, and its levels depend on how those are turned, so they aren't compared."}], "agreement": {"margin": 0.05, "one-shot HSE06 against r²SCAN+rVV10": {"on_each_member's_sign": {"agree": 2, "disagree": 0}, "on_each_pair's_order": {"agree": 1, "disagree": 0}, "mean_difference": 1.18, "mean_absolute_difference_as_percent_of_the_mean_size": 26.1, "mean_absolute_difference_in_changes_between_members_as_percent_of_their_mean_size": 27.0}}}, {"quantity": "the crystal's ionisation energy through the film's faces, as their mean, in eV", "methods_and_checks": ["Single points, in VASP unless another code is named, on r²SCAN+rVV10 structures that the learned potential PET-MAD searched, at 0 K with static nuclei. One-shot HSE06 is HSE06's energy and levels on r²SCAN+rVV10's orbitals, without self-consistency. The crystals' ionisation energies in HSE06, one-shot or self-consistent, against 9 from photoemission on oxides and GaN: 7% off on average (our mark is 10%), and 3 are too large in size; the changes between them are 71% off (mark 50%), and 24 of 27 go the right way. This missed our marks. A search with twice the effort, from another seed, found a lower form, by over 0.02 J/m², in 3 of 34 films with an ending or moved ions that keep their phase. The largest gain was 0.09 J/m², or 8% of their mean surface energy. The records give the forms so found, but a film with no such start may have missed as much. With hydrogen on the faces, the levels depend on which of several nearly tied arrangements is lowest. In 33 of our first 94 watered films with several forms, those within 0.1 eV of each other differed by over 0.5 eV in the vacuum's step, and by up to 1.9 eV, or 30% of an ionisation energy. One-shot gaps are wider than self-consistent ones by 10% in TiO2, 32% in CeO2, and within 5% of them in our other compounds that had both."], "members": [{"member": "n = 1", "note": "The bare film that its change counts from is only metastable, 0.36 J/m² over one that has left the phase, in r²SCAN+rVV10.", "r²SCAN+rVV10": 7.32, "one-shot HSE06": 8.07}, {"member": "n = 2", "note": "The bare film that its change counts from is only metastable, 0.36 J/m² over one that has left the phase, in r²SCAN+rVV10.", "r²SCAN+rVV10": 6.76, "one-shot HSE06": 7.51}, {"member": "n = 3", "note": "The bare film that its change counts from is only metastable, 0.36 J/m² over one that has left the phase, in r²SCAN+rVV10. Some of its molecules are on no cation, and its levels depend on how those are turned, so they aren't compared."}, {"member": "n = 4", "note": "The bare film that its change counts from is only metastable, 0.36 J/m² over one that has left the phase, in r²SCAN+rVV10. Some of its molecules are on no cation, and its levels depend on how those are turned, so they aren't compared."}], "agreement": {"margin": 0.05, "one-shot HSE06 against r²SCAN+rVV10": {"on_each_member's_sign": {"agree": 2, "disagree": 0}, "on_each_pair's_order": {"agree": 1, "disagree": 0}, "mean_difference": 0.75, "mean_absolute_difference_as_percent_of_the_mean_size": 10.7, "mean_absolute_difference_in_changes_between_members_as_percent_of_their_mean_size": 0.0}}}, {"quantity": "the energy of the change from the bare film, against free H2O at 0 K, in eV for the whole cell", "methods_and_checks": ["Single points, in VASP unless another code is named, on r²SCAN+rVV10 structures that the learned potential PET-MAD searched, at 0 K with static nuclei. One-shot HSE06 is HSE06's energy and levels on r²SCAN+rVV10's orbitals, without self-consistency. It hasn't been checked against measurements. A search with twice the effort, from another seed, found a lower form, by over 0.02 J/m², in 3 of 34 films with an ending or moved ions that keep their phase. The largest gain was 0.09 J/m², or 8% of their mean surface energy. The records give the forms so found, but a film with no such start may have missed as much."], "members": [{"member": "n = 1", "note": "The bare film that its change counts from is only metastable, 0.36 J/m² over one that has left the phase, in r²SCAN+rVV10.", "r²SCAN+rVV10": -4.929, "r²SCAN": -4.621, "PBEsol": -4.421, "LDA": -5.125, "one-shot HSE06": -4.239}, {"member": "n = 2", "note": "The bare film that its change counts from is only metastable, 0.36 J/m² over one that has left the phase, in r²SCAN+rVV10.", "r²SCAN+rVV10": -8.016, "r²SCAN": -7.446, "PBEsol": -7.065, "LDA": -8.423, "one-shot HSE06": -6.751}, {"member": "n = 3", "note": "The bare film that its change counts from is only metastable, 0.36 J/m² over one that has left the phase, in r²SCAN+rVV10. Some of its molecules are on no cation, and its levels depend on how those are turned, so they aren't compared.", "r²SCAN+rVV10": -10.428, "r²SCAN": -9.5, "PBEsol": -9.269, "LDA": -11.551, "one-shot HSE06": -8.37}, {"member": "n = 4", "note": "The bare film that its change counts from is only metastable, 0.36 J/m² over one that has left the phase, in r²SCAN+rVV10. Some of its molecules are on no cation, and its levels depend on how those are turned, so they aren't compared.", "r²SCAN+rVV10": -12.087, "r²SCAN": -10.919, "PBEsol": -10.871, "LDA": -13.867, "one-shot HSE06": -9.529}], "agreement": {"margin": 0.03, "all methods": {"on_each_member's_sign": {"agree": 4, "disagree": 0}, "on_each_pair's_order": {"agree": 6, "disagree": 0}}, "r²SCAN against r²SCAN+rVV10": {"on_each_member's_sign": {"agree": 4, "disagree": 0}, "on_each_pair's_order": {"agree": 6, "disagree": 0}, "mean_difference": 0.744, "mean_absolute_difference_as_percent_of_the_mean_size": 8.4, "mean_absolute_difference_in_changes_between_members_as_percent_of_their_mean_size": 12.3}, "PBEsol against r²SCAN+rVV10": {"on_each_member's_sign": {"agree": 4, "disagree": 0}, "on_each_pair's_order": {"agree": 6, "disagree": 0}, "mean_difference": 0.958, "mean_absolute_difference_as_percent_of_the_mean_size": 10.8, "mean_absolute_difference_in_changes_between_members_as_percent_of_their_mean_size": 9.8}, "LDA against r²SCAN+rVV10": {"on_each_member's_sign": {"agree": 4, "disagree": 0}, "on_each_pair's_order": {"agree": 6, "disagree": 0}, "mean_difference": -0.877, "mean_absolute_difference_as_percent_of_the_mean_size": 9.9, "mean_absolute_difference_in_changes_between_members_as_percent_of_their_mean_size": 22.9}, "one-shot HSE06 against r²SCAN+rVV10": {"on_each_member's_sign": {"agree": 4, "disagree": 0}, "on_each_pair's_order": {"agree": 6, "disagree": 0}, "mean_difference": 1.64, "mean_absolute_difference_as_percent_of_the_mean_size": 18.5, "mean_absolute_difference_in_changes_between_members_as_percent_of_their_mean_size": 26.8}}}, {"quantity": "the mean surface stress, in N/m", "methods_and_checks": ["Single points, in VASP unless another code is named, on r²SCAN+rVV10 structures that the learned potential PET-MAD searched, at 0 K with static nuclei. One-shot HSE06 is HSE06's energy and levels on r²SCAN+rVV10's orbitals, without self-consistency. It hasn't been checked against measurements. A search with twice the effort, from another seed, found a lower form, by over 0.02 J/m², in 3 of 34 films with an ending or moved ions that keep their phase. The largest gain was 0.09 J/m², or 8% of their mean surface energy. The records give the forms so found, but a film with no such start may have missed as much."], "members": [{"member": "n = 1", "note": "The bare film that its change counts from is only metastable, 0.36 J/m² over one that has left the phase, in r²SCAN+rVV10.", "r²SCAN+rVV10": 0.83}, {"member": "n = 2", "note": "The bare film that its change counts from is only metastable, 0.36 J/m² over one that has left the phase, in r²SCAN+rVV10.", "r²SCAN+rVV10": 0.4}, {"member": "n = 3", "note": "The bare film that its change counts from is only metastable, 0.36 J/m² over one that has left the phase, in r²SCAN+rVV10. Some of its molecules are on no cation, and its levels depend on how those are turned, so they aren't compared.", "r²SCAN+rVV10": 0.21}, {"member": "n = 4", "note": "The bare film that its change counts from is only metastable, 0.36 J/m² over one that has left the phase, in r²SCAN+rVV10. Some of its molecules are on no cation, and its levels depend on how those are turned, so they aren't compared.", "r²SCAN+rVV10": -0.13}]}, {"quantity": "the vacuum's level beside the polarisation's negative face, over that beside its positive one, in eV", "methods_and_checks": ["Single points, in VASP unless another code is named, on r²SCAN+rVV10 structures that the learned potential PET-MAD searched, at 0 K with static nuclei. One-shot HSE06 is HSE06's energy and levels on r²SCAN+rVV10's orbitals, without self-consistency. It hasn't been checked against measurements. A search with twice the effort, from another seed, found a lower form, by over 0.02 J/m², in 3 of 34 films with an ending or moved ions that keep their phase. The largest gain was 0.09 J/m², or 8% of their mean surface energy. The records give the forms so found, but a film with no such start may have missed as much. With hydrogen on the faces, the levels depend on which of several nearly tied arrangements is lowest. In 33 of our first 94 watered films with several forms, those within 0.1 eV of each other differed by over 0.5 eV in the vacuum's step, and by up to 1.9 eV, or 30% of an ionisation energy."], "members": [{"member": "n = 1", "note": "The bare film that its change counts from is only metastable, 0.36 J/m² over one that has left the phase, in r²SCAN+rVV10.", "r²SCAN+rVV10": -0.34, "r²SCAN": -0.35, "PBEsol": -0.26, "LDA": -0.22}, {"member": "n = 2", "note": "The bare film that its change counts from is only metastable, 0.36 J/m² over one that has left the phase, in r²SCAN+rVV10.", "r²SCAN+rVV10": -1.37, "r²SCAN": -1.38, "PBEsol": -1.25, "LDA": -1.2}], "agreement": {"margin": 0.05, "all methods": {"on_each_member's_sign": {"agree": 2, "disagree": 0}, "on_each_pair's_order": {"agree": 1, "disagree": 0}}, "r²SCAN against r²SCAN+rVV10": {"on_each_member's_sign": {"agree": 2, "disagree": 0}, "on_each_pair's_order": {"agree": 1, "disagree": 0}, "mean_difference": -0.01, "mean_absolute_difference_as_percent_of_the_mean_size": 1.2, "mean_absolute_difference_in_changes_between_members_as_percent_of_their_mean_size": 0.0}, "PBEsol against r²SCAN+rVV10": {"on_each_member's_sign": {"agree": 2, "disagree": 0}, "on_each_pair's_order": {"agree": 1, "disagree": 0}, "mean_difference": 0.1, "mean_absolute_difference_as_percent_of_the_mean_size": 11.7, "mean_absolute_difference_in_changes_between_members_as_percent_of_their_mean_size": 3.9}, "LDA against r²SCAN+rVV10": {"on_each_member's_sign": {"agree": 2, "disagree": 0}, "on_each_pair's_order": {"agree": 1, "disagree": 0}, "mean_difference": 0.145, "mean_absolute_difference_as_percent_of_the_mean_size": 17.0, "mean_absolute_difference_in_changes_between_members_as_percent_of_their_mean_size": 4.9}}}, {"quantity": "the polar shift in the film's middle, as a percentage of the crystal's", "methods_and_checks": ["Single points, in VASP unless another code is named, on r²SCAN+rVV10 structures that the learned potential PET-MAD searched, at 0 K with static nuclei. One-shot HSE06 is HSE06's energy and levels on r²SCAN+rVV10's orbitals, without self-consistency. It hasn't been checked against measurements. A search with twice the effort, from another seed, found a lower form, by over 0.02 J/m², in 3 of 34 films with an ending or moved ions that keep their phase. The largest gain was 0.09 J/m², or 8% of their mean surface energy. The records give the forms so found, but a film with no such start may have missed as much. With hydrogen on the faces, the levels depend on which of several nearly tied arrangements is lowest. In 33 of our first 94 watered films with several forms, those within 0.1 eV of each other differed by over 0.5 eV in the vacuum's step, and by up to 1.9 eV, or 30% of an ionisation energy."], "members": [{"member": "n = 1", "note": "The bare film that its change counts from is only metastable, 0.36 J/m² over one that has left the phase, in r²SCAN+rVV10.", "r²SCAN+rVV10": 106.0}, {"member": "n = 2", "note": "The bare film that its change counts from is only metastable, 0.36 J/m² over one that has left the phase, in r²SCAN+rVV10.", "r²SCAN+rVV10": 104.0}, {"member": "n = 3", "note": "The bare film that its change counts from is only metastable, 0.36 J/m² over one that has left the phase, in r²SCAN+rVV10. Some of its molecules are on no cation, and its levels depend on how those are turned, so they aren't compared.", "r²SCAN+rVV10": 104.0}, {"member": "n = 4", "note": "The bare film that its change counts from is only metastable, 0.36 J/m² over one that has left the phase, in r²SCAN+rVV10. Some of its molecules are on no cation, and its levels depend on how those are turned, so they aren't compared.", "r²SCAN+rVV10": 104.0}]}]}